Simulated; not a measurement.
{"formula": "Sr2ZnNbO6", "space_group": "C2/m", "property": "relaxed structure and formation energy", "method": {"name": "r²SCAN", "program": "dft", "known_error": "On oxides and halides in our tests, it missed measured formation enthalpies by 0.07 eV per atom and volumes by 1% on average. Its competing phases and elements may have used any of our builds. Put on one zero, their energies agreed within 0.13 meV per atom in nine of ten, but about one magnetic run in fifty ended in another state."}, "notes": ["A learned potential took the relaxation's first steps, and DFT finished it. No distortion of lower symmetry was looked for, except any that an order of spins or orbitals brings, so the crystal may be unstable against one.", "The hull is built from a list of measured and predicted phases of these elements, in the same method. Most of those were relaxed by a learned potential and then loosely by DFT, which in a few left the potential's cell as it was.", "In our tests the cohesive energies of 22 transition metals missed by 0.4 eV per atom on average, and a compound carries its elements' errors in proportion.", "The states at the Fermi level are averaged over about 0.1 eV.", "A label such as O1 counts that element's sites, in the structure's order.", "The formation energy is relative to fcc Sr (ferromagnetic in r²SCAN, unlike the real metal; the moments lower that metal by about 8 meV per Sr atom), hcp Zn, bcc Nb and O₂ molecules.", "Our list of phases has no other structure of this formula, so none was compared.", "Without a U, r²SCAN can turn an insulating oxide or halide with moments into a metal.", "r²SCAN can give a metal moments that are too large, or that the real one lacks, and can choose the wrong order."], "caution": "Some of these results are doubtful; see the notes after them.", "values": {"formation_energy_eV_per_atom": -2.659, "energy_above_hull_meV_per_atom": 69, "cohesive_energy_eV_per_atom": 5.51, "band_gap_eV": 0.0, "states_at_fermi_level_per_eV_per_atom": 0.3, "unenhanced_sommerfeld_coefficient_mJ_per_K2_per_mol_of_atoms": 0.71, "density_g_per_cm3": 5.68, "volume_Å3_per_atom": 12.55, "magnetic_order": "ferromagnetic", "kind_of_order_is_decided_in_this_method": false, "net_moment_μB_per_formula_unit": 1.0, "dimensions_of_bonding": 3, "is_polar": false, "nearest_neighbours_Å": {"Nb–O": 1.97, "Zn–O": 2.03, "Sr–O": 2.56}, "neighbours": {"Sr": "12 O at 2.56 to 3.09 Å [SrO₁₂ cuboctahedron]", "Zn": "6 O at 2.03 Å [ZnO₆ octahedron]", "Nb": "6 O at 1.97 Å [NbO₆ octahedron]", "O1": "1 Nb at 1.97 Å, 1 Zn at 2.03 Å (Nb–O–Zn 164°) and 4 Sr (1 at 2.56, 2 at 2.82 and 1 at 3.09 Å)", "O2": "1 Nb at 1.97 Å, 1 Zn at 2.03 Å (Nb–O–Zn 168°) and 4 Sr (2 at 2.66, 1 at 2.96 and 1 at 2.97 Å)"}, "shortest_distances_of_other_pairs_Å": {"Sr–Zn": 3.43, "Sr–Nb": 3.44, "Sr–Sr": 3.95, "Zn–Nb": 3.96}, "lowest_mixture_of_other_formulas": [{"formula": "Sr3ZnNb2O9", "space_group": "P-3m1", "share_of_atoms": 0.75, "formation_energy_eV_per_atom": -3.0, "structure_is_from": "the Materials Project"}, {"formula": "SrO2", "space_group": "C2/c", "share_of_atoms": 0.15, "formation_energy_eV_per_atom": -2.097, "structure_is_from": "OQMD"}, {"formula": "ZnO", "space_group": "P6_3mc", "share_of_atoms": 0.1, "formation_energy_eV_per_atom": -1.636, "structure_is_from": "the Materials Project"}], "energy_above_that_mixture_meV_per_atom": 69}, "structure": {"cell": {"a": 9.73, "b": 5.605, "c": 5.65, "beta": 125.48}, "sites": [["Sr", "4i", 0.2507, 0, 0.7532], ["Zn", "2a", 0, 0, 0], ["Nb", "2d", 0, 0.5, 0.5], ["O", "4i", 0.2536, 0, 0.3037], ["O", "8j", 0.0261, 0.2529, 0.7721]], "relaxed_in": "r²SCAN", "before_relaxation": {"source": "a calculated one from the Open Quantum Materials Database", "space_group": "C2/m", "cell": {"a": 9.796, "b": 5.62, "c": 5.694, "beta": 125.5}, "sites": [["Sr", "4i", 0.2511, 0, 0.7562], ["Zn", "2a", 0, 0, 0], ["Nb", "2d", 0, 0.5, 0.5], ["O", "4i", 0.2539, 0, 0.3179], ["O", "8j", 0.0343, 0.2519, 0.7807]]}}, "notes_on_the_results": {"notes": ["A rougher run with slight opposed spins ended close enough in energy to parallel spins that those may not be the lowest, so the kind of order isn't decided.", "Through its 12 O, Sr shares faces with 6 Sr, 4 Zn and 4 Nb, and corners with 12 Sr. Through its 6 O, Zn shares faces with 8 Sr, and corners with 6 Nb. Through its 6 O, Nb shares faces with 8 Sr, and corners with 6 Zn.", "The SrO₂ in the mixture lies 9 meV per atom below a measured form, which is in space group I4/mmm (COD 1010114)."]}, "run_times": {"relaxation_and_ground_state": ["The learned potential PET-MAD, first guess at the structure, which DFT may not use (10 atoms): 10 s on 4 vCPUs (Intel Xeon).", "r²SCAN single point, 4 runs (10 atoms): from 12 s (6×6×6 k-mesh, light settings) to 23 s (6×6×6 k-mesh, spin-polarised, light settings) on 4 vCPUs (AMD EPYC), summing to 67 s.", "r²SCAN single point, 10 runs: from 8 s (10 atoms, 240 k-points, spin-polarised, light settings) to 34 s (40 atoms, 60 k-points, spin-polarised, light settings) on 16 vCPUs (AMD EPYC), summing to 2.6 min.", "r²SCAN relaxation (10 atoms, 300 k-points, 5 steps): 14 s on 16 vCPUs (AMD EPYC).", "r²SCAN single point with band energies, 2 runs (10 atoms, 700 k-points, spin-polarised): 18 s (bands at 33 k-points) and 28 s (bands at 476 k-points) on 16 vCPUs (AMD EPYC).", "Together these used 63 vCPU-minutes."]}}